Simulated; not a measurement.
{"formula": "Cr4PuSe8", "space_group": "R-3m", "property": "Bader charges", "method": {"name": "r²SCAN, with Bader's analysis of the density", "program": "our DFT code", "known_error": "In our tests on over 100 crystals, our DFT code's and VASP's mean charges of an element differed by 0.01 e in the median, and by about 0.3 e at most, in perchlorates, where our DFT code's match a calculation with all the electrons."}, "notes": ["Sites are numbered by element in the order of the structure's list, and are given only where an element's atoms differ by 0.05 e or more.", "A Bader charge is not an oxidation state: in a salt it's usually smaller, and in an alloy it also counts how the atoms share the space.", "Our own script averages the atoms' charges, and gives any maximum of the density on a bond between two like atoms of a non-metal or metalloid to those atoms.", "Electrons between the atoms, as in an electride, count as an atom's unless the density has a maximum there.", "The values leave out spin–orbit coupling.", "The remaining notes are on the crystal's structure and ground state.", "A partly filled 5f shell has several states in r²SCAN, and a calculation can end in one that is up to 0.1 eV per atom above the lowest, with another gap and another ranking of the magnetic orders.", "r²SCAN puts the filled 5f levels of plutonium too high and the empty ones too low, which can close a gap, and then makes its magnetic order unreliable.", "Without a U, r²SCAN can turn an insulating sulfide or selenide with moments into a metal, as r²SCAN did GaV₄S₈ in our tests, though most such metals had no gap in HSE06 either.", "r²SCAN can give a metal moments that are too large, or that the real one lacks, and can choose the wrong order."], "caution": "The crystal's structure or ground state is in some doubt; see the notes after the results.", "values": {"mean_charges_e": {"Cr": 1.25, "Pu": 1.78, "Se": -0.85}, "charges_of_unlike_sites_e": {"Cr1": 1.29, "Cr2": 1.24, "Se1": -0.8, "Se2": -0.87}, "mean_basin_volumes_Å3": {"Cr": 10.6, "Pu": 20.6, "Se": 29.7}}, "structure": {"cell": {"a": 7.375, "c": 19.138}, "sites": [["Cr", "3a", 0, 0, 0], ["Cr", "9e", 0.5, 0, 0], ["Pu", "3b", 0, 0, 0.5], ["Se", "6c", 0, 0, 0.2607], ["Se", "18h", 0.1633, 0.8367, 0.0726]], "relaxed_in": "r²SCAN", "starting_structure": "a calculated one from the Alexandria database"}, "ground_state": {"method": "r²SCAN", "program": "our DFT code", "energy_above_hull_meV_per_atom": 37, "magnetic_order": "ferromagnetic", "kind_of_order_is_decided_in_this_method": false}, "notes_on_the_results": {"notes": ["The remaining notes are on the crystal's structure and ground state.", "The search of magnetic orders also led to another form, with space group R-3m and 23.48 Å³ per atom, which is 5 meV per atom lower, and which the energy above the hull doesn't count.", "The ground state's moments on plutonium are the spins alone, without the orbital moments that spin–orbit coupling brings. The real moments on plutonium, and their order, may be quite different, or they may vanish.", "The magnetic order is undecided, since the lowest states are too close to rank with confidence."]}, "run_times": {"this_property": ["Our DFT code, r²SCAN single point with Bader charges (13 atoms, 400 k-points, spin-polarised): 1.7 min on 16 vCPUs (Intel Xeon)."]}}